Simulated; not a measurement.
{"formula": "SrCaW2O8", "space_group": "I-4m2", "property": "refractive index and optical absorption", "method": {"name": "r²SCAN by independent particles, moved to HSE06's gap, without excitons, local fields, phonons or spin–orbit coupling", "program": "dft", "known_error": "In our tests on 54 crystals with direct gaps over 1.2 eV, it missed the refractive index measured below the gap by 3% on average, while Abbe numbers were about a quarter too high, and absorption near the edge was often only half the measured."}, "notes": ["If p, d or f levels of W form a band edge, spin–orbit coupling mixes them, which can brighten a weak or forbidden transition, though not one that parity forbids, and can shrink the spread between polarisations.", "The onsets share the error of HSE06's gap. In our tests on 35 oxides of early transition metals to which it gave over 4 eV, HSE06's gap was always wider than the measured one, mostly an edge of absorption, by 1.0 eV on average.", "The remaining notes are on the crystal's structure and ground state.", "In a wide-gap oxide of Ti, V, Nb, Ta, Mo or W, the gap in r²SCAN is typically 0 to 15% below the measured edge of absorption, by our tests."], "values": {"refractive_index_at_long_wavelengths": 1.83, "electronic_permittivity": 3.35, "refractive_index_at_589_nm": 1.86, "refractive_index_at_589_nm_by_polarisation": {"across c": 1.83, "along c": 1.92}, "birefringence_at_long_wavelengths": 0.083, "birefringence_at_589_nm": 0.088, "abbe_number": 41, "onset_of_direct_absorption_at_1_per_μm_eV": 6.24, "onset_above_band_gap_eV": 0.15, "onset_of_direct_absorption_at_10_per_μm_eV": 6.64, "direct_absorption_at_589_nm_per_μm": 0, "efficiency_of_an_ideal_solar_cell_0.5_μm_thick_by_direct_absorption_percent": 0.0}, "structure": {"cell": {"a": 7.539, "c": 6.753}, "sites": [["Sr", "2a", 0, 0, 0], ["Ca", "2c", 0, 0.5, 0.25], ["W", "2b", 0, 0, 0.5], ["W", "2d", 0, 0.5, 0.75], ["O", "8i", 0.1882, 0, 0.6594], ["O", "8i", 0.3168, 0, 0.0849]], "relaxed_in": "r²SCAN", "starting_structure": "a calculated one from the Alexandria database"}, "ground_state": {"method": "r²SCAN", "program": "dft", "energy_above_hull_meV_per_atom": 63, "magnetic_order": "none"}, "notes_on_the_results": {"notes": ["Every transition is moved up by 1.10 eV, which makes the least direct gap 6.09 eV, as in HSE06. That is also its band gap.", "The transition across r²SCAN's least direct gap, at Γ, is forbidden or nearly so: its Kane energy 2|p|²/m is under 0.01 eV. The first transition at that point whose mean Kane energy is 1 eV or more lies 0.14 eV higher.", "Some polarisation reaches 1 per μm at 6.23 eV, and at 6.41 eV all of them do, a spread of 0.18 eV. By axis, it is first reached at 6.23 eV across c and 6.41 eV along c.", "Up to 13 eV, the mean ε₂, smoothed by 0.1 eV, has peaks of 6.9 at 7.1 eV, 3.9 at 8.4 eV and 6.9 at 10.4 eV."]}, "run_times": {"this_property": ["HSE06 single point with band energies (12 atoms, 3×3×3 k-mesh, bands at 4 k-points): 13 s on 16 vCPUs (AMD EPYC).", "r²SCAN single point with independent-particle optics (12 atoms, 5×5×5 k-mesh, 108 bands, k·p interpolation between the k-points): 48 s on 4 vCPUs (AMD EPYC).", "r²SCAN single point with independent-particle optics (12 atoms, 5×5×5 k-mesh, 1 k-point for the optics, 45 empty bands): 15 s on 4 vCPUs (AMD EPYC).", "Together these used 7.7 vCPU-minutes."]}}